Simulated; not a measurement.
{"property": "migration barrier of a dopant or an impurity", "host": "Si", "host_structure": "diamond-cubic", "guest": "Al", "defect": "interstitial Al", "charge": 1, "unpaired_electrons": 0, "choice_of_charge": "A rough first look in r²SCAN tried the charges +3 and +1. This one was taken as the lowest of those over part of the gap. It needn't be the stable one at a given Fermi level.", "definition": "The highest point of the lowest path that was found on which the guest can travel without end in at least one direction, counted from the defect's lowest form (a form is a relaxed local minimum), at a fixed charge and spin. As for diffusion in equilibrium, the path needn't pass through that form, though a guest that starts there has to get out of it first. The guest may take a host atom's site while that atom stays beside it (within 3.3 Å for the lowest form, unless the path has a lower one, and about 4.7 Å on the way, or 0.3 Å more in the larger cell). It leaves out the energy to form the defect, and any trapping at others.", "method": "Plane-wave PAW DFT in our DFT code, on the host's r²SCAN lattice, with the supercell fixed and all atoms free. Forms were relaxed from many starts and joined by climbing-image elastic bands, in r²SCAN at 420 eV, in 64 sites with 2×2×2 k-points. The search then went on from its low forms and hops in 216 sites with one mean-value k-point. In all it took 93 relaxations and 56 bands in r²SCAN. r²SCAN's barrier is from single points on the deciding structures, at 520 eV with 2×2×2 k-points. HSE06's adds to each of those the change from r²SCAN to HSE06 in the 64-site cell, where both relaxed the forms and the bands. HSE06 had no search of its own. The barrier has no spin polarisation. Single points at 420 eV, with the searches' k-points, then tested the lowest form and the highest saddle against r²SCAN's triplet and, if that lay under 2.5 eV above, against a start with opposite spins. Warnings about magnetism can come from those. A charged cell has a uniform background, and no correction, which would nearly cancel in a barrier. There is no zero-point, thermal, spin–orbit or added dispersion term.", "known_errors": "Against measured barriers of interstitials, r²SCAN missed 13 in covalent semiconductors, mostly silicon, by 0.11 eV on average (at worst 0.75 too low); 5 of H, Li and He in TiO₂, SnO₂ and In₂O₃ by 0.42 eV on average (at worst 1.15 too low); and 10 loosely measured ones, most in nitrides, by 0.43 eV on average (at worst 1.15 too low). HSE06 did about as well. None was of a halogen or in HfO₂, ZrO₂ or Al₂O₃, and a measured barrier can include trapping or be along a harder direction. The search can miss a lower form or path. A second one, with other random starts and twice the effort, moved 3 of 97 barriers by over 0.1 eV. VASP, on the same structures, came within 0.02 eV of 18 r²SCAN barriers of closed-shell defects in hosts with a gap, on average, and 0.11 at worst.", "migration_barrier_eV": {"r2SCAN": 1.31, "HSE06": 1.32}, "r2SCAN_barrier_is_for_travel": "at least along [1 0 -1], by a path that became the lowest only with the final single points", "directions": {"about": "These are r²SCAN's as relaxed, and those by extent count from form A. Directions and planes are in the conventional cell, and stand for their equivalents, which together may span more dimensions than one path does. All but the lowest had a lighter search, and so are upper bounds.", "r2SCAN_barriers_by_extent_of_travel_eV": {"in all three dimensions": 1.25}}, "path": {"about": "Structures and energies here are r²SCAN's as relaxed, before the final single points, and energies count from form A. A letter stands for all of a form's copies by symmetry, and a hop may be taken either way. Up to five of the lowest forms are listed, with those on the path. Other atoms than those named may lie well off their sites.", "forms": {"A": {"r2SCAN_energy_eV": 0.0, "is": "Al between the sites. Nearest to the guest are 4 Si at 2.48 Å and 6 Si at 2.75 to 2.77 Å."}, "B": {"r2SCAN_energy_eV": 0.5, "is": "Al 0.3 Å from a site of Si, with a displaced Si atom 2.4 Å from it. Nearest to the guest are 5 Si at 2.35 to 2.56 Å."}, "C": {"r2SCAN_energy_eV": 0.74, "is": "Al on a site of Si, with a displaced Si atom 2.6 Å from it. Nearest to the guest are 5 Si at 2.40 to 2.61 Å."}}, "hops": [{"hop": 1, "between": ["B", "A"], "largest_moves": "Al by 2.3 Å and Si by 2.0 Å", "r2SCAN_energies_along_it_eV": [0.5, 0.8, 1.14, 1.3, 0.94, 0.27, 0.01], "is_the_highest": true}], "a_sequence_of_hops_that_repeats": [1, 1], "at_the_highest_saddle": "Nearest to the guest are 7 Si at 2.40 to 2.74 Å."}, "other_spins_with_energies_over_this_lowest_form": [{"unpaired_electrons": 2, "lowest_form_eV": {"r2SCAN_in_the_smaller_cell": 0.62}, "top_of_its_path_eV": {"r2SCAN_in_the_smaller_cell": 1.19}}], "r2SCAN_as_relaxed_by_sites_in_the_supercell_eV": {"64": 1.18, "216": 1.25, "64, for the larger cell's form and saddle": 1.18}, "structures": {"about": "The cells are the host's r²SCAN ones. The atoms are those within 4.5 Å of the guest, in Å from it, as r²SCAN relaxed them. The saddle needn't lie beside the lowest form.", "space_group": "Fd-3m (227)", "conventional_cell_ang": [[5.444, 0.0, 0.0], [0.0, 5.444, 0.0], [0.0, 0.0, 5.444]], "supercell_ang": [[0.0, -16.332, 0.0], [-16.332, 0.0, 0.0], [0.0, 0.0, -16.332]], "lowest_form": ["Al 0.00 0.00 0.00", "Si 1.43 -1.43 -1.44", "Si 1.43 1.44 1.43", "Si -1.44 -1.43 1.43", "Si -1.43 1.43 -1.43", "Si 2.75 0.01 -0.01", "Si -0.01 -2.75 -0.01", "Si -0.01 0.01 2.75", "Si 0.00 0.00 -2.77", "Si 0.00 2.77 0.00", "Si -2.77 0.00 0.00"], "highest_saddle": ["Al 0.00 0.00 0.00", "Si -0.39 -2.33 -0.39", "Si 1.76 -0.24 1.76", "Si -1.74 -0.94 -1.74", "Si 2.62 0.66 -0.25", "Si -0.25 0.66 2.62", "Si 1.13 1.92 -1.60", "Si -1.60 1.92 1.13", "Si -0.26 0.50 -2.95", "Si -2.95 0.50 -0.26", "Si -0.22 3.30 -0.22", "Si -1.65 -3.57 1.12", "Si 1.12 -3.57 -1.65", "Si 2.54 -2.27 2.54", "Si 3.85 -0.83 -1.60", "Si -1.60 -0.83 3.85", "Si 2.48 -2.18 -2.96", "Si -2.96 -2.18 2.48"]}, "warnings_in_any_run_including_those_set_aside": {"cutoff_below_recommended": "The cutoff of 420 eV is below the recommended 500 eV.", "neb_end_point": "The last end point has a residual force of 0.111 eV/Å, so the barrier from this end point is underestimated.", "lost_moment": "An atom or the cell lost its initial magnetic moment.", "changed_spin": "The magnetic moment of an atom or the cell changed by 0.1 Bohr magnetons between two SCF runs.", "neb_electronic_states": "The barrier may be based on energies from two different electronic states.", "gap_may_close": "The band gap may be spurious or overestimated because this calculation uses exact exchange with too few k-points."}, "run_times": ["a first look at one charge, with several r²SCAN relaxations side by side, in our DFT code (65 atoms): 170 s on 16 vCPUs (AMD EPYC).", "a stretch of the search, which is many r²SCAN relaxations and elastic bands, in our DFT code, 4 runs (65 to 217 atoms): 2,372 to 4,875 s each on 16 vCPUs (AMD EPYC).", "r²SCAN single point, in our DFT code, 6 runs (65 atoms): 18 to 28 s each on 16 vCPUs (AMD EPYC).", "r²SCAN single point, at the higher cutoff and on the finer mesh, in our DFT code, 3 runs (217 atoms): 141 to 181 s each on 16 vCPUs (AMD EPYC).", "relaxations in r²SCAN and then in HSE06, in our DFT code (65 atoms): 92 s on 16 vCPUs (AMD EPYC).", "elastic bands in r²SCAN and then in HSE06, with their ends' relaxations, in our DFT code, 2 runs (65 atoms): 388 to 477 s each on 16 vCPUs (AMD EPYC).", "HSE06 single point, in our DFT code (65 atoms): 82 s on 16 vCPUs (AMD EPYC).", "r²SCAN single points that test a closed shell against spin-polarised states, in our DFT code (217 atoms): 344 s on 16 vCPUs (AMD EPYC).", "r²SCAN and HSE06 single points that test a closed shell against spin-polarised states, in our DFT code, 2 runs (65 atoms): 475 to 651 s each on 16 vCPUs (AMD EPYC)."]}